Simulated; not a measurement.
{"formula": "IrAl4Ge", "space_group": "I4_1/amd", "property": "electron–phonon coupling and superconductivity", "method": {"name": "Harmonic phonons and their coupling to the electrons by linear response in r²SCAN, without spin–orbit coupling, and then the isotropic Eliashberg equations, with an assumed μ* of 0.13, the conventional value (arXiv:cond-mat/9604124), which we take at the phonons' root mean square energy", "program": "dft", "known_error": "In our tests on 39 superconductors it gave 0.3 to 5.5 times the measured transition temperature, and typically 1.3 times, on 20 its λ was typically 1.5 times the value inferred from experiment, and a few metals that hardly superconduct, or don't, got transitions of up to 12 K."}, "notes": ["The mesh of phonons stands for a supercell 12 Å wide. The electrons' smearing of 0.4 eV, with which the phonons were calculated, can hide a weak charge-density wave. For the sums over the Fermi surface, the phonons and their coupling were interpolated onto a much denser mesh.", "Spin–orbit coupling is left out, which may matter with Ir.", "A transition temperature of zero means that none was found down to 0.1 K.", "Our own script gets the gap at 0 K, which is Δ and not 2Δ, from the isotropic transition by Mitrović's fit, the coherence length from that gap, and the penetration depth from λ and the plasma energy, as means over directions for a crystal without defects."], "caution": "Some of these results are doubtful; see the notes after them.", "structure": {"origin_choice": 2, "cell": {"a": 5.985, "c": 11.818}, "sites": [["Ir", "4a", 0, 0.75, 0.125], ["Al", "16f", 0.227, 0, 0], ["Ge", "4b", 0, 0.25, 0.375]], "relaxed_in": "r²SCAN", "starting_structure": "a calculated one from the Alexandria database"}, "values": {"electron_phonon_coupling_lambda": 0.38, "lambda_by_the_element_that_moves": {"Ir": 0.1, "Al": 0.21, "Ge": 0.07}, "three_lowest_branches_share_of_lambda_percent": 19, "most_strongly_coupled_share_of_the_zone_that_gives_half_of_lambda_percent": 48, "superconducting_temperature_K": 0.25, "superconducting_temperature_at_other_mu_star_K": {"0.10": 0.65, "0.16": 0}, "superconducting_temperature_anisotropic_K": 0.26, "superconducting_temperature_by_mcmillans_formula_K": 0.3, "superconducting_temperature_by_allen_and_dynes_formula_K": 0.31, "superconducting_gap_meV": 0.037, "london_penetration_depth_nm": 47, "coherence_length_nm": 3200, "sommerfeld_coefficient_with_phonon_enhancement_mJ_per_K2_per_mol_of_formula_units": 5.2, "states_of_both_spins_at_fermi_level_per_eV_per_atom": 0.26, "plasma_energy_eV": 5.0, "root_mean_square_fermi_speed_1e6_m_per_s": 0.8, "coupling_weighted_logarithmic_mean_phonon_energy_meV": 20, "coupling_weighted_root_mean_square_phonon_energy_meV": 27, "lambda_times_mean_square_phonon_energy_meV2": 280, "phonon_energy_below_which_half_of_lambda_lies_meV": 21, "highest_phonon_energy_meV": 50}, "ground_state": {"method": "r²SCAN", "program": "dft", "energy_above_hull_meV_per_atom": 0, "magnetic_order": "none"}, "notes_on_the_results": {"notes": ["The anisotropic transition temperature is from equations that let the gap vary over the Fermi surface, and follow the density of states away from the Fermi level. At a quarter of that temperature, the middle 90% of the states at the Fermi level have gaps of 0.032 to 0.044 meV, a spread of 31% of their mean. With a transition under 1 K, that spread is unsure, and isn't among the values.", "With an eighth of the points on the mesh for the Fermi surface, λ comes out within 1%, and the transition within 0.1 K. The full mesh's density of states is within 3% of the converged one. The phonons' own mesh wasn't refined. The phonons were calculated directly at none of the wavevectors that would double the primitive cell, so an instability there could be missed."]}, "run_times": {"this_property": ["r²SCAN single point, 2 runs (12 atoms): 5 s (75 k-points) and 13 s (432 k-points) on 4 vCPUs (Intel Xeon).", "r²SCAN relaxation (12 atoms, 200 k-points, 4 steps): 9 s on 16 vCPUs (Intel Xeon).", "r²SCAN DFPT electron–phonon coupling with its ground state, Boltzmann resistivity and Eliashberg equations (12 atoms, 243 k-points, 9-point q-mesh, 4,608-point fine k- and q-mesh): 31 min on 60 vCPUs (Intel Xeon).", "Together these used 31 vCPU-hours."]}}